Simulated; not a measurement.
{"formula": "W2SeS3", "space_group": "Pm", "property": "point defect", "of": {"defect": "S vacancy", "site": ["S", "1b", 0.3274, 0.5, 0.2443]}, "method": {"name": "DD-RSH-CAM supercell at one k-point, with the atoms held where r²SCAN+rVV10 left them after a search in PBEsol, and corrected for its size", "program": "VASP 6.6.1, with our DFT code for the band gap and the permittivities, and pydefect 0.10.1 for the correction", "known_error": "Seven anion vacancies' levels were 0.2 eV from measured ones on average."}, "notes": ["The remaining notes are on the crystal's structure and ground state.", "The gap in r²SCAN+rVV10 is typically 20 to 30% too narrow, by our tests.", "With spin–orbit coupling a gap in r²SCAN+rVV10 is usually too narrow, so it needn't be nearer the real one than the gap without."], "caution": "Some of these results are doubtful; see the notes after them.", "structure": {"cell": {"a": 5.544, "b": 3.204, "c": 7.343, "beta": 120.31}, "sites": [["W", "1a", 0, 0, 0], ["W", "1b", 0.4943, 0.5, 0.9994], ["Se", "1a", 0.8442, 0, 0.2696], ["S", "1a", 0.5032, 0, 0.758], ["S", "1b", -0.0016, 0.5, 0.7539], ["S", "1b", 0.3274, 0.5, 0.2443]], "relaxed_in": "r²SCAN+rVV10", "starting_structure": "a calculated one from the Open Quantum Materials Database"}, "values": {"host_band_gap_eV": 1.56, "stable_charges": [0, -1], "transition_levels": [{"charges": "0/-1", "above_valence_band_eV": 1.07, "below_conduction_band_eV": 0.5}]}, "ground_state": {"method": "r²SCAN+rVV10", "program": "our DFT code", "energy_above_hull_meV_per_atom": 3, "magnetic_order": "none"}, "notes_on_the_results": {"notes": ["Charges from +2 to −2 were calculated, in a supercell of 48 atoms whose images lie 9.7 Å apart. There, at one mean-value k-point, away from Γ, VASP relaxed eleven defect structures with PBEsol, and then, with r²SCAN+rVV10, the best at each charge that the defect held. A relaxation stops, often at its first step in the second functional, once it is predicted to gain under 4 meV more in the first or 8 meV in the second, and that gain is counted. One that runs out of steps may have up to 50 meV left. The size correction (after Kumagai and Oba) uses a static permittivity of 5.7 to 13.7 by axis. Of three sites it is on the one that is lowest at a charge of +2, by 0.01 and 0.13 eV in PBEsol. Its other charges were started only there, and on another site its levels may differ.", "VASP then ran DD-RSH-CAM on three of the defect's structures and on the perfect cell, with the atoms held. Those are the states that were stable in r²SCAN or might become so, and the hybrid hasn't tested any other charge. The valence-band top is the perfect cell's highest level, moved by r²SCAN's step from its k-point to the true top, and the gap of 1.6 eV is DD-RSH-CAM's by our DFT code. These values leave out spin–orbit coupling, which narrows the ground state's gap by 0.13 eV. DD-RSH-CAM's share of exact exchange falls from 100% at short range to 9% at long range, which is the inverse of the crystal's electronic permittivity, and is half way between at 0.3 Å. Where a band edge is made of d levels whose shell isn't full, DD-RSH-CAM's gap can be far too wide: by 1 to 3 eV in the monoxides from MnO to NiO (Liu et al., 2020, J. Phys.: Condens. Matter 32, 015502). In our tests it is 0.7 eV too wide in TiO₂, whose shell is empty, and in LiCoO₂, whose cobalt has no moment, it is 6.5 eV where HSE06 gives 4.2.", "As the Fermi level rises through the gap, the defect's charge goes from 0 to −1. (0/−1) lies 1.07 eV above the valence-band top and 0.50 eV below the conduction-band bottom. No positive state was found to be stable in the gap.", "Counting from the valence-band top, the study from r²SCAN+rVV10's energies, in HSE06's gap of 1.5 eV, has (0/−1) at 1.02 eV. That puts (0/−1) 0.52 eV below HSE06's conduction-band bottom.", "At a charge of 0, its 3 nearest W (at first 2.41 Å away) move by under 0.05 Å on average. At a charge of −1, with one unpaired electron and 74% of the atoms' spin on two W, its 3 nearest W (at first 2.41 Å away) move by under 0.05 Å on average.", "The remaining notes are on the crystal's structure and ground state.", "The crystal's relaxation moved far from the starting structure."]}, "run_times": {"this_property": ["Our DFT code, r²SCAN DFPT permittivity and Born charges with their ground state (6 atoms, 140 k-points, further k-points of its own for the field's response): 21 s on 16 vCPUs (AMD EPYC).", "Our DFT code, RPA@r²SCAN dielectric matrix at one q-point with its ground state (6 atoms, 9 k-points, 1,011 empty bands, 150 eV screening cutoff): 17 s on 16 vCPUs (AMD EPYC).", "Our DFT code, DD-RSH-CAM single point (6 atoms, 144 k-points): 47 s on 16 vCPUs (AMD EPYC).", "Our DFT code, DD-RSH-CAM's screened stand-in single point with band energies (6 atoms, 144 k-points, bands at 3 k-points): 74 s on 16 vCPUs (AMD EPYC).", "Our DFT code, r²SCAN single point, 2 runs (6 atoms): 7 s (72 k-points) and 13 s (320 k-points) on 4 vCPUs (AMD EPYC).", "Our DFT code, r²SCAN single point with band energies, 3 runs (6 atoms): from 6 s (180 k-points, bands at 4 k-points) to 18 s (72 k-points, bands at 165 k-points) on 4 vCPUs (AMD EPYC), summing to 33 s.", "Our DFT code, HSE06 single point with band energies (6 atoms, 144 k-points, bands at 3 k-points): 67 s on 16 vCPUs (AMD EPYC).", "Our DFT code, r²SCAN DFPT Γ-point phonons, permittivity and Born charges with their ground state (6 atoms, 140 k-points, further k-points of its own for the field's response): 30 s on 16 vCPUs (AMD EPYC).", "pydefect, finite-size charge corrections, 13 runs: 2 to 3 s each on 4 vCPUs, summing to 29 s.", "Its runs, timed or not, include those on the perfect crystal, and the semilocal search for the defect's structures."]}}